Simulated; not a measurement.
{"material": "Re on ZnSe(001)", "family": "semiconductors under one contact", "design": {"semiconductor": "ZnSe", "face": "(001)", "contact": "Re"}, "name": "Re on ZnSe(001)", "semiconductor": "ZnSe", "semiconductor_face": "(001)", "contact": "Re", "contact_structure": "hcp", "contact_space_group": "P6_3/mmc", "spin": "none, so any magnetic order is left out", "terminating_element": null, "segregated_element": null, "method": "Periodic cells of alternating semiconductor and contact, each with two interfaces and its own orientation of the contact, which takes the strain. The learned potential PET-MAD chose each cell's endings and arrangement. Our DFT code then relaxed all but the semiconductor's middle in r²SCAN (PAW, 480 eV). A barrier joins r²SCAN's Fermi level to the bulk's HSE06 band edges through the electrostatic potential in that middle, with spin–orbit coupling in the valence edge. It and the interface energy are means of the cell's two interfaces. The interface energy is against the bulk semiconductor and the strained contact, whose strain energy is the learned potential's, at the chemical potentials given, and against the pure element for any added atoms. A relaxation has settled once its forces are under 0.12 eV/Å and the next step promises under 0.03 eV, or once they are under 0.35 eV/Å and two steps have gained under 0.03 eV.", "check_against_measurements": {"summary": "The calculated electron barriers were compared with 84 published values, for cleanly laid metals and a few silicides on 16 semiconductors, and their difference between two semiconductors under one contact was 0.42 eV off (root mean square), or 0.38 eV without two partly finished cases. Diamond, SiC, GaN and ZnO were then set aside, as their barriers had been 0.6 to 1.2 eV off in separate checks of changing the contact, and on the other eleven it was 0.30 eV off, against 0.58 eV for predicting none, with barriers that were 0.16 eV too low on average, and nearly 0.4 eV on ZnS, ZnTe and CdTe. The difference between two contacts on one III–V crystal was worse than predicting none, and so was that between two nitrides or other such compounds on Si or Ge. On Ge, counting a later comparison, six of the seven contacts that were calculated under 0.35 eV measure 0.49 to 0.60. The ordered alloys, InAs, GaSb, AlSb, AlP, BP, BAs, BeTe, CdSe, the polar faces of CdS, compound contacts on any of these but Si and Ge, hole barriers, interface energies and the effect of changing the face are unchecked.", "properties": {"electron barrier": {"bar": "missed, with an error in a change of 0.42 eV, against a bar of 0.40 and 1.50 for predicting no change, once two partly finished cases are counted", "least_change_taken_as_resolved": "0.45 eV"}}, "failed": {"a barrier's change between two contacts on one III–V crystal": "an error in a change of 0.22 eV, against a bar of 0.40 and 0.17 for predicting no change", "a barrier's change between two nitrides or other such compounds on Si or Ge": "an error in a change of 0.36 eV, against a bar of 0.40 and 0.26 for predicting no change"}}, "notes": ["every interface is clean and at 0 K; the search lets the outer 3 to 4 Å of each crystal mix, which for a reactive metal can take up most or all of the contact, as that may be only 11 Å thick", "the search is short and can miss the lowest arrangement, and the barriers have no image lowering or band bending", "the k-mesh is shifted to leave out the zone's centre, so states at a band's very edge aren't sampled; a negative barrier means that the Fermi level lies in the band, and its size is rough", "VASP supplied the band edges' small steps from the k-mesh to the true extrema, and the spin–orbit shift"], "caution": "Some of these results are doubtful; see the notes after them.", "electron_barrier_eV": 1.51, "hole_barrier_eV": 0.78, "hse06_band_gap_eV": 2.29, "interface_energy_J_per_m2": 1.71, "values_are": "means over the cells", "cells_without_a_result": 0, "barrier_standard_error_eV": 0.27, "barrier_standard_error_is": "from these cells' scatter", "chemical_potentials_against_the_elements_eV": {"Zn": -0.85, "Se": -0.85, "Re": 0.0}, "cells": [{"contact_face": "(0001)", "contact_strains_percent": [2.7, -1.1], "area_angstrom2": 80.3, "formula": "Re72Se46Zn37", "electron_barrier_eV": 1.11, "hole_barrier_eV": 1.19, "interface_energy_J_per_m2": 1.73, "k_mesh": [6, 2, 1], "largest_force_eV_per_angstrom": 0.154, "relaxation_settled": true, "thickest_mixed_layer_angstrom": 0.0, "contact_atoms": 72, "contact_atoms_over_3.6_angstrom_from_the_semiconductors": 49, "structure_from_the_learned_potential": {"lattice_angstrom": [[4.007, 4.007, 0.0], [-12.022, 8.015, 0.0], [0.622, -0.601, 37.545]], "species": ["Re", "Re", "Re", "Re", "Re", "Re", "Re", "Re", "Re", "Re", "Re", "Re", "Re", "Re", "Re", "Re", "Re", "Re", "Re", "Re", "Re", "Re", "Re", "Re", "Se", "Se", "Se", "Se", "Se", "Zn", "Zn", "Zn", "Se", "Se", "Se", "Se", "Se", "Zn", "Zn", "Zn", "Zn", "Zn", "Se", "Se", "Se", "Se", "Se", "Zn", "Zn", "Zn", "Zn", "Zn", "Se", "Se", "Se", "Se", "Se", "Zn", "Zn", "Zn", "Zn", "Zn", "Se", "Se", "Se", "Se", "Se", "Zn", "Zn", "Zn", "Zn", "Zn", "Se", "Se", "Se", "Se", "Se", "Zn", "Zn", "Zn", "Zn", "Zn", "Se", "Se", "Se", "Se", "Se", "Zn", "Zn", "Zn", "Zn", "Zn", "Se", "Se", "Se", "Se", "Se", "Zn", "Zn", "Zn", "Zn", "Se", "Se", "Se", "Se", "Se", "Se", "Re", "Re", "Re", "Re", "Re", "Re", "Re", "Re", "Re", "Re", "Re", "Re", "Re", "Re", "Re", "Re", "Re", "Re", "Re", "Re", "Re", "Re", "Re", "Re", "Re", "Re", "Re", "Re", "Re", "Re", "Re", "Re", "Re", "Re", "Re", "Re", "Re", "Re", "Re", "Re", "Re", "Re", "Re", "Re", "Re", "Re", "Re", "Re"], "cartesian_positions_angstrom": [[-5.539, 7.578, -15.244], [-6.194, 10.241, -15.2], [-8.196, 8.234, -15.194], [0.492, 3.537, -15.163], [-7.537, 5.581, -15.198], [-1.498, 1.549, -15.159], [-0.2, 6.25, -15.149], [-8.87, 10.905, -15.162], [-2.216, 4.253, -15.114], [-10.886, 8.919, -15.125], [-4.849, 4.882, -15.125], [-2.841, 6.892, -15.126], [-9.735, 7.767, -13.162], [0.94, 5.1, -13.15], [-1.044, 3.09, -13.099], [-4.415, 6.446, -13.119], [-6.423, 4.459, -13.081], [-7.683, 9.727, -13.015], [-5.085, 9.116, -13.008], [-7.068, 7.143, -12.988], [1.58, 2.406, -12.846], [-0.373, 0.458, -12.856], [-3.706, 3.813, -12.798], [-1.785, 5.754, -12.785], [-7.569, 5.603, -11.09], [-8.729, 10.75, -11.067], [-0.094, 2.113, -11.004], [0.125, 5.956, -10.996], [-3.569, 5.553, -10.949], [-6.368, 8.646, -10.73], [-1.78, 7.572, -10.598], [-1.907, 2.006, -8.77], [-10.055, 7.931, -8.767], [-6.087, 7.889, -8.546], [-1.916, 4.245, -8.386], [1.975, 3.784, -8.376], [-1.937, 8.162, -8.366], [-8.201, 8.004, -7.267], [-4.074, 8.093, -7.19], [-11.851, 7.868, -7.205], [-3.928, 4.073, -7.026], [0.033, 3.975, -6.914], [0.003, 1.894, -5.641], [-8.025, 6.04, -5.683], [-8.015, 9.948, -5.666], [0.01, 6.051, -5.61], [-4.014, 6.099, -5.65], [-6.011, 10.018, -4.25], [-2.004, 6.011, -4.25], [-6.011, 6.011, -4.25], [2.004, 2.004, -4.25], [-2.004, 2.004, -4.25], [-10.018, 8.014, -2.834], [-2.004, 8.014, -2.834], [-6.011, 8.014, -2.834], [2.004, 4.007, -2.834], [-2.004, 4.007, -2.834], [-4.007, 8.014, -1.417], [0.0, 4.007, -1.417], [-4.007, 4.007, -1.417], [-8.014, 8.014, -1.417], [0.0, 0.0, -1.417], [-8.014, 6.011, 0.0], [0.0, 6.011, 0.0], [-4.007, 6.011, 0.0], [-8.014, 10.018, 0.0], [0.0, 2.004, 0.0], [-2.004, 6.011, 1.417], [2.004, 2.004, 1.417], [-2.004, 2.004, 1.417], [-6.011, 6.011, 1.417], [-6.011, 10.018, 1.417], [-2.004, 8.014, 2.834], [2.004, 4.007, 2.834], [-2.004, 4.007, 2.834], [-6.011, 8.014, 2.834], [-10.018, 8.014, 2.834], [0.0, 4.007, 4.25], [-8.014, 8.014, 4.25], [0.0, 0.0, 4.25], [-4.007, 4.007, 4.25], [-4.007, 8.014, 4.25], [0.018, 6.01, 5.675], [-8.053, 10.024, 5.705], [0.011, 2.005, 5.716], [-3.986, 6.011, 5.641], [-8.038, 6.007, 5.659], [-6.006, 5.988, 6.97], [-1.989, 6.011, 7.032], [-6.04, 10.146, 7.077], [-1.994, 1.879, 7.122], [1.991, 2.039, 7.231], [-5.942, 7.978, 8.386], [-2.112, 4.026, 8.465], [-5.975, 4.031, 8.464], [-10.099, 7.998, 8.621], [2.07, 4.04, 8.686], [-7.997, 7.719, 9.591], [-0.052, 4.262, 9.667], [-3.984, 7.939, 9.766], [-4.023, 4.108, 9.944], [-0.391, 6.203, 11.385], [-7.88, 5.8, 11.383], [-3.947, 6.099, 11.466], [-7.204, 9.084, 11.614], [-11.752, 7.942, 11.668], [-0.478, 2.841, 11.719], [-2.167, 6.343, 13.286], [-5.478, 9.626, 13.382], [-8.366, 10.283, 13.443], [-0.969, 1.036, 13.466], [-4.224, 4.304, 13.498], [-7.6, 7.535, 13.487], [-10.221, 8.35, 13.582], [1.143, 3.047, 13.619], [-6.897, 4.957, 13.608], [0.456, 5.689, 13.69], [-1.63, 3.742, 13.683], [-4.898, 6.934, 13.644], [-11.814, 7.861, 15.637], [-7.143, 9.185, 15.629], [-5.774, 3.811, 15.652], [-3.759, 5.85, 15.661], [-9.151, 7.152, 15.626], [-4.466, 8.534, 15.658], [-0.442, 2.513, 15.709], [-1.111, 5.219, 15.725], [-6.466, 6.508, 15.688], [-3.123, 3.187, 15.747], [-9.801, 9.852, 15.726], [1.579, 4.519, 15.764], [-6.909, 4.953, 17.9], [-4.255, 4.311, 17.942], [-4.9, 6.963, 17.894], [-2.24, 6.314, 17.973], [0.435, 5.635, 17.966], [-0.886, 0.961, 17.965], [-10.261, 8.292, 17.896], [-1.561, 3.635, 17.942], [1.1, 2.961, 17.963], [-8.241, 10.315, 17.9], [-5.59, 9.641, 17.91], [-7.599, 7.646, 17.898], [-5.784, 3.844, 20.16], [-3.11, 3.181, 20.142], [-3.78, 5.841, 20.159], [-1.114, 5.176, 20.151], [1.556, 4.517, 20.178], [-11.79, 7.842, 20.139], [-9.134, 7.189, 20.137], [-0.454, 2.517, 20.176], [-9.788, 9.842, 20.12], [-7.13, 9.186, 20.134], [-4.454, 8.523, 20.093], [-6.464, 6.518, 20.08]]}, "structure_relaxed_in_r2scan": {"lattice_angstrom": [[4.007, 4.007, 0.0], [-12.022, 8.015, 0.0], [0.61, -0.69, 37.8]], "species": ["Re", "Re", "Re", "Re", "Re", "Re", "Re", "Re", "Re", "Re", "Re", "Re", "Re", "Re", "Re", "Re", "Re", "Re", "Re", "Re", "Re", "Re", "Re", "Re", "Se", "Se", "Se", "Se", "Se", "Zn", "Zn", "Zn", "Se", "Se", "Se", "Se", "Se", "Zn", "Zn", "Zn", "Zn", "Zn", "Se", "Se", "Se", "Se", "Se", "Zn", "Zn", "Zn", "Zn", "Zn", "Se", "Se", "Se", "Se", "Se", "Zn", "Zn", "Zn", "Zn", "Zn", "Se", "Se", "Se", "Se", "Se", "Zn", "Zn", "Zn", "Zn", "Zn", "Se", "Se", "Se", "Se", "Se", "Zn", "Zn", "Zn", "Zn", "Zn", "Se", "Se", "Se", "Se", "Se", "Zn", "Zn", "Zn", "Zn", "Zn", "Se", "Se", "Se", "Se", "Se", "Zn", "Zn", "Zn", "Zn", "Se", "Se", "Se", "Se", "Se", "Se", "Re", "Re", "Re", "Re", "Re", "Re", "Re", "Re", "Re", "Re", "Re", "Re", "Re", "Re", "Re", "Re", "Re", "Re", "Re", "Re", "Re", "Re", "Re", "Re", "Re", "Re", "Re", "Re", "Re", "Re", "Re", "Re", "Re", "Re", "Re", "Re", "Re", "Re", "Re", "Re", "Re", "Re", "Re", "Re", "Re", "Re", "Re", "Re"], "cartesian_positions_angstrom": [[-5.528, 7.619, -15.412], [-6.196, 10.3, -15.394], [-8.21, 8.27, -15.4], [0.498, 3.581, -15.35], [-7.522, 5.6, -15.353], [-1.508, 1.589, -15.352], [-0.194, 6.294, -15.257], [-8.866, 10.951, -15.298], [-2.203, 4.296, -15.293], [-10.881, 8.966, -15.307], [-4.84, 4.934, -15.281], [-2.856, 6.93, -15.304], [-9.764, 7.844, -13.368], [0.916, 5.16, -13.347], [-1.052, 3.126, -13.315], [-4.414, 6.499, -13.296], [-6.392, 4.485, -13.267], [-7.713, 9.786, -13.254], [-5.102, 9.16, -13.257], [-7.061, 7.212, -13.23], [1.563, 2.47, -13.016], [-0.39, 0.504, -13.054], [-3.698, 3.856, -12.922], [-1.779, 5.796, -12.952], [-7.593, 5.679, -11.325], [-8.702, 10.783, -11.239], [-0.14, 2.165, -11.174], [0.174, 5.944, -11.127], [-3.578, 5.657, -11.121], [-6.489, 8.679, -11.059], [-1.716, 7.663, -10.801], [-1.945, 1.982, -9.112], [-10.065, 7.312, -8.585], [-6.127, 8.846, -8.608], [-1.937, 4.192, -8.442], [1.963, 3.783, -8.411], [-1.908, 8.429, -8.542], [-8.136, 7.972, -7.131], [-3.826, 8.044, -7.153], [-12.061, 7.886, -7.062], [-3.966, 4.022, -7.127], [-0.005, 3.996, -6.986], [0.021, 1.912, -5.662], [-7.992, 6.008, -5.679], [-8.043, 9.917, -5.633], [-0.001, 6.05, -5.638], [-4.018, 6.074, -5.703], [-6.011, 10.018, -4.25], [-2.004, 6.011, -4.25], [-6.011, 6.011, -4.25], [2.004, 2.004, -4.25], [-2.004, 2.004, -4.25], [-10.018, 8.014, -2.834], [-2.004, 8.014, -2.834], [-6.011, 8.014, -2.834], [2.004, 4.007, -2.834], [-2.004, 4.007, -2.834], [-4.007, 8.014, -1.417], [0.0, 4.007, -1.417], [-4.007, 4.007, -1.417], [-8.014, 8.014, -1.417], [0.0, 0.0, -1.417], [-8.014, 6.011, 0.0], [0.0, 6.011, 0.0], [-4.007, 6.011, 0.0], [-8.014, 10.018, 0.0], [0.0, 2.004, 0.0], [-2.004, 6.011, 1.417], [2.004, 2.004, 1.417], [-2.004, 2.004, 1.417], [-6.011, 6.011, 1.417], [-6.011, 10.018, 1.417], [-2.004, 8.014, 2.834], [2.004, 4.007, 2.834], [-2.004, 4.007, 2.834], [-6.011, 8.014, 2.834], [-10.018, 8.014, 2.834], [0.0, 4.007, 4.25], [-8.014, 8.014, 4.25], [0.0, 0.0, 4.25], [-4.007, 4.007, 4.25], [-4.007, 8.014, 4.25], [0.026, 6.01, 5.668], [-8.065, 10.031, 5.685], [0.014, 2.005, 5.705], [-3.971, 6.015, 5.628], [-8.045, 6.014, 5.644], [-6.002, 6.03, 6.941], [-1.978, 5.996, 7.041], [-6.058, 10.19, 7.058], [-1.986, 1.867, 7.121], [1.988, 2.04, 7.234], [-5.97, 8.023, 8.353], [-2.092, 4.014, 8.479], [-5.958, 4.06, 8.408], [-10.11, 8.011, 8.625], [2.085, 4.032, 8.682], [-8.006, 7.703, 9.604], [-0.026, 4.293, 9.688], [-3.972, 7.985, 9.686], [-4.038, 4.17, 9.933], [-0.376, 6.22, 11.381], [-7.844, 5.782, 11.464], [-4.016, 6.196, 11.323], [-7.215, 9.027, 11.682], [-11.832, 7.885, 11.716], [-0.552, 2.815, 11.792], [-2.23, 6.248, 13.134], [-5.477, 9.555, 13.441], [-8.37, 10.234, 13.514], [-0.973, 0.983, 13.557], [-4.271, 4.187, 13.65], [-7.586, 7.448, 13.507], [-10.212, 8.305, 13.581], [1.114, 2.971, 13.663], [-6.903, 4.847, 13.699], [0.471, 5.631, 13.714], [-1.67, 3.796, 13.754], [-4.878, 6.787, 13.676], [-11.804, 7.837, 15.627], [-7.137, 9.132, 15.627], [-5.793, 3.738, 15.731], [-3.734, 5.784, 15.683], [-9.161, 7.094, 15.637], [-4.484, 8.452, 15.693], [-0.422, 2.474, 15.739], [-1.077, 5.167, 15.778], [-6.453, 6.457, 15.735], [-3.102, 3.085, 15.801], [-9.797, 9.77, 15.783], [1.573, 4.443, 15.794], [-6.898, 4.9, 17.985], [-4.24, 4.238, 18.001], [-4.892, 6.907, 17.975], [-2.24, 6.24, 18.097], [0.457, 5.58, 18.031], [-0.871, 0.893, 18.036], [-10.259, 8.226, 17.962], [-1.551, 3.582, 18.069], [1.111, 2.9, 18.005], [-8.233, 10.263, 17.99], [-5.566, 9.57, 17.959], [-7.575, 7.596, 17.956], [-5.763, 3.786, 20.195], [-3.114, 3.127, 20.191], [-3.784, 5.798, 20.194], [-1.108, 5.116, 20.198], [1.558, 4.464, 20.206], [-11.793, 7.787, 20.199], [-9.126, 7.137, 20.162], [-0.437, 2.449, 20.204], [-9.778, 9.798, 20.138], [-7.128, 9.142, 20.12], [-4.446, 8.489, 20.136], [-6.474, 6.458, 20.094]]}}, {"contact_face": "(0001)", "contact_strains_percent": [0.7, -3.1], "area_angstrom2": 96.3, "formula": "Re90Se55Zn46", "electron_barrier_eV": 1.41, "hole_barrier_eV": 0.88, "interface_energy_J_per_m2": 1.76, "k_mesh": [4, 2, 1], "largest_force_eV_per_angstrom": 0.019, "relaxation_settled": true, "thickest_mixed_layer_angstrom": 0.0, "contact_atoms": 90, "contact_atoms_over_3.6_angstrom_from_the_semiconductors": 61, "structure_from_the_learned_potential": {"lattice_angstrom": [[-8.015, 0.0, 0.0], [-4.007, -12.022, 0.0], [-2.609, -2.871, 37.642]], "species": ["Re", "Re", "Re", "Re", "Re", "Re", "Re", "Re", "Re", "Re", "Re", "Re", "Re", "Re", "Re", "Re", "Re", "Re", "Re", "Re", "Re", "Re", "Re", "Re", "Re", "Re", "Re", "Re", "Re", "Re", "Se", "Se", "Se", "Se", "Se", "Se", "Se", "Zn", "Zn", "Zn", "Zn", "Zn", "Se", "Se", "Se", "Se", "Se", "Se", "Zn", "Zn", "Zn", "Zn", "Zn", "Zn", "Se", "Se", "Se", "Se", "Se", "Se", "Zn", "Zn", "Zn", "Zn", "Zn", "Zn", "Se", "Se", "Se", "Se", "Se", "Se", "Zn", "Zn", "Zn", "Zn", "Zn", "Zn", "Se", "Se", "Se", "Se", "Se", "Se", "Zn", "Zn", "Zn", "Zn", "Zn", "Zn", "Se", "Se", "Se", "Se", "Se", "Se", "Zn", "Zn", "Zn", "Zn", "Zn", "Zn", "Se", "Se", "Se", "Se", "Se", "Se", "Zn", "Zn", "Zn", "Zn", "Zn", "Zn", "Se", "Se", "Se", "Se", "Se", "Se", "Zn", "Zn", "Zn", "Zn", "Zn", "Se", "Se", "Se", "Se", "Se", "Se", "Re", "Re", "Re", "Re", "Re", "Re", "Re", "Re", "Re", "Re", "Re", "Re", "Re", "Re", "Re", "Re", "Re", "Re", "Re", "Re", "Re", "Re", "Re", "Re", "Re", "Re", "Re", "Re", "Re", "Re", "Re", "Re", "Re", "Re", "Re", "Re", "Re", "Re", "Re", "Re", "Re", "Re", "Re", "Re", "Re", "Re", "Re", "Re", "Re", "Re", "Re", "Re", "Re", "Re", "Re", "Re", "Re", "Re", "Re", "Re"], "cartesian_positions_angstrom": [[-4.844, -11.592, -15.639], [-8.847, -4.354, -15.589], [-7.508, -11.591, -15.579], [-8.856, -9.132, -15.554], [-10.198, -11.599, -15.565], [-2.201, -1.958, -15.555], [-10.182, -6.775, -15.536], [-3.535, -4.356, -15.52], [-7.508, -1.983, -15.534], [-6.206, -4.366, -15.508], [-6.163, -9.147, -15.518], [-7.513, -6.766, -15.498], [-3.518, -9.136, -15.511], [-4.859, -6.78, -15.471], [-4.854, -1.927, -15.43], [-8.836, -10.794, -13.534], [-11.549, -10.771, -13.495], [-3.493, -5.953, -13.435], [-6.161, -10.798, -13.45], [-0.845, -1.135, -13.447], [-2.219, -3.55, -13.408], [-4.868, -3.508, -13.381], [-8.866, -5.942, -13.365], [-6.182, -5.916, -13.326], [-7.554, -8.356, -13.31], [-10.125, -8.389, -13.244], [-6.2, -1.054, -13.202], [-7.569, -3.555, -13.171], [-3.504, -1.17, -13.136], [-4.838, -8.383, -13.027], [-6.425, -9.474, -11.398], [-3.284, -9.568, -11.376], [-4.854, 0.042, -11.375], [-8.805, -7.353, -11.35], [-3.529, -2.942, -11.325], [-4.681, -6.508, -11.311], [-7.671, -1.83, -11.308], [-1.924, -0.333, -11.093], [-9.299, -4.546, -11.058], [-6.12, -4.357, -11.004], [-10.228, -9.908, -8.826], [-6.085, -9.858, -8.766], [-1.747, -3.98, -8.747], [-5.916, -3.832, -8.685], [-2.046, -0.13, -8.617], [-6.127, -0.142, -8.489], [-10.081, -7.703, -8.339], [-6.066, -7.651, -8.316], [-3.855, -4.108, -7.444], [-7.872, -4.094, -7.278], [-4.164, -0.11, -7.048], [0.001, -0.099, -6.991], [-8.081, -7.946, -6.95], [-4.052, -7.913, -6.932], [-8.006, -5.932, -5.615], [-8.022, -2.111, -5.68], [-3.993, -5.875, -5.648], [-3.98, -2.125, -5.743], [-8.017, -10.066, -5.684], [-4.038, -10.039, -5.666], [-6.011, -10.018, -4.25], [-6.011, -6.011, -4.25], [-10.018, -10.018, -4.25], [-2.004, -6.011, -4.25], [-2.004, -2.004, -4.25], [-6.011, -2.004, -4.25], [-6.011, -8.014, -2.834], [-6.011, -4.007, -2.834], [-10.018, -8.014, -2.834], [-2.004, -4.007, -2.834], [-2.004, 0.0, -2.834], [-6.011, 0.0, -2.834], [0.0, 0.0, -1.417], [-4.007, -8.014, -1.417], [-4.007, 0.0, -1.417], [-8.014, -8.014, -1.417], [-8.014, -4.007, -1.417], [-4.007, -4.007, -1.417], [-4.007, -10.018, 0.0], [-4.007, -6.011, 0.0], [-8.014, -10.018, 0.0], [-8.014, -6.011, 0.0], [-8.014, -2.004, 0.0], [-4.007, -2.004, 0.0], [-6.011, -2.004, 1.417], [-10.018, -10.018, 1.417], [-2.004, -2.004, 1.417], [-6.011, -10.018, 1.417], [-6.011, -6.011, 1.417], [-2.004, -6.011, 1.417], [-6.011, 0.0, 2.834], [-10.018, -8.014, 2.834], [-2.004, 0.0, 2.834], [-6.011, -8.014, 2.834], [-6.011, -4.007, 2.834], [-2.004, -4.007, 2.834], [-4.007, -4.007, 4.25], [-4.007, 0.0, 4.25], [-8.014, -4.007, 4.25], [0.0, 0.0, 4.25], [-4.007, -8.014, 4.25], [-8.014, -8.014, 4.25], [-3.977, -2.013, 5.682], [-7.984, -10.01, 5.684], [-8.043, -2.007, 5.633], [-4.038, -10.014, 5.638], [-3.988, -5.998, 5.695], [-7.992, -6.023, 5.693], [-10.037, -10.013, 7.036], [-6.03, -2.007, 7.032], [-9.981, -6.061, 7.117], [-5.977, -10.151, 7.123], [-1.968, -1.861, 7.115], [-5.976, -5.962, 7.123], [-6.265, -0.003, 8.366], [-10.282, -8.025, 8.488], [-6.281, -3.991, 8.49], [-5.922, -8.088, 8.57], [-1.902, -3.927, 8.559], [-5.906, -12.023, 8.671], [-8.163, -8.127, 9.387], [-4.148, -3.923, 9.347], [-8.158, -12.014, 9.318], [-5.138, -8.175, 10.899], [-9.182, -3.902, 10.901], [-8.386, -10.153, 11.088], [-3.647, -10.348, 11.054], [-4.426, -1.861, 11.119], [-7.629, -1.705, 11.097], [-3.566, -5.603, 11.164], [-7.549, -6.45, 11.232], [-10.104, -9.612, 12.901], [-6.106, -2.495, 12.948], [-7.507, 0.026, 12.93], [-3.484, -7.213, 13.136], [-4.706, 0.006, 12.986], [-8.825, -2.429, 13.14], [-2.168, -4.855, 13.148], [-6.158, -7.251, 13.173], [-7.482, -4.814, 13.173], [-4.792, -9.628, 13.165], [-4.804, -4.831, 13.236], [-8.849, -7.265, 13.239], [-3.378, -2.42, 13.248], [-7.408, -9.657, 13.288], [-2.078, -0.047, 13.348], [-10.124, -11.226, 15.122], [-7.445, -1.6, 15.249], [-4.802, -1.598, 15.261], [-3.437, -8.83, 15.298], [-4.8, -6.424, 15.315], [-10.148, -6.415, 15.33], [-3.462, -4.031, 15.336], [-7.464, -6.406, 15.349], [-8.807, -8.836, 15.35], [-8.802, -4.023, 15.346], [-4.746, -11.208, 15.352], [-6.142, -3.983, 15.372], [-7.481, -11.241, 15.357], [-6.113, -8.802, 15.435], [-2.102, -1.619, 15.413], [-6.125, -2.412, 17.583], [-8.774, -2.424, 17.604], [-7.466, -4.83, 17.6], [-3.466, -2.422, 17.596], [-2.118, -4.83, 17.608], [-8.797, -7.239, 17.592], [-4.792, -4.831, 17.589], [-3.462, -7.245, 17.589], [-10.133, -9.66, 17.582], [-6.131, -7.216, 17.646], [-4.778, -9.631, 17.613], [-7.437, -0.022, 17.56], [-7.463, -9.632, 17.617], [-2.112, -0.002, 17.598], [-4.803, -0.015, 17.573], [-6.135, -4.017, 19.807], [-8.793, -4.021, 19.843], [-7.474, -6.404, 19.881], [-3.452, -4.034, 19.846], [-10.132, -6.423, 19.818], [-8.795, -8.821, 19.863], [-4.789, -6.421, 19.853], [-3.445, -8.83, 19.851], [-10.124, -11.222, 19.85], [-6.131, -8.83, 19.872], [-4.783, -11.233, 19.82], [-7.455, -1.597, 19.848], [-7.46, -11.231, 19.824], [-2.109, -1.597, 19.824], [-4.793, -1.591, 19.831]]}, "structure_relaxed_in_r2scan": {"lattice_angstrom": [[-8.015, 0.0, 0.0], [-4.007, -12.022, 0.0], [-2.552, -2.861, 37.742]], "species": ["Re", "Re", "Re", "Re", "Re", "Re", "Re", "Re", "Re", "Re", "Re", "Re", "Re", "Re", "Re", "Re", "Re", "Re", "Re", "Re", "Re", "Re", "Re", "Re", "Re", "Re", "Re", "Re", "Re", "Re", "Se", "Se", "Se", "Se", "Se", "Se", "Se", "Zn", "Zn", "Zn", "Zn", "Zn", "Se", "Se", "Se", "Se", "Se", "Se", "Zn", "Zn", "Zn", "Zn", "Zn", "Zn", "Se", "Se", "Se", "Se", "Se", "Se", "Zn", "Zn", "Zn", "Zn", "Zn", "Zn", "Se", "Se", "Se", "Se", "Se", "Se", "Zn", "Zn", "Zn", "Zn", "Zn", "Zn", "Se", "Se", "Se", "Se", "Se", "Se", "Zn", "Zn", "Zn", "Zn", "Zn", "Zn", "Se", "Se", "Se", "Se", "Se", "Se", "Zn", "Zn", "Zn", "Zn", "Zn", "Zn", "Se", "Se", "Se", "Se", "Se", "Se", "Zn", "Zn", "Zn", "Zn", "Zn", "Zn", "Se", "Se", "Se", "Se", "Se", "Se", "Zn", "Zn", "Zn", "Zn", "Zn", "Se", "Se", "Se", "Se", "Se", "Se", "Re", "Re", "Re", "Re", "Re", "Re", "Re", "Re", "Re", "Re", "Re", "Re", "Re", "Re", "Re", "Re", "Re", "Re", "Re", "Re", "Re", "Re", "Re", "Re", "Re", "Re", "Re", "Re", "Re", "Re", "Re", "Re", "Re", "Re", "Re", "Re", "Re", "Re", "Re", "Re", "Re", "Re", "Re", "Re", "Re", "Re", "Re", "Re", "Re", "Re", "Re", "Re", "Re", "Re", "Re", "Re", "Re", "Re", "Re", "Re"], "cartesian_positions_angstrom": [[-4.867, -11.596, -15.712], [-8.867, -4.354, -15.633], [-7.536, -11.616, -15.582], [-8.882, -9.165, -15.633], [-10.232, -11.611, -15.603], [-2.233, -1.961, -15.579], [-10.216, -6.785, -15.577], [-3.546, -4.379, -15.578], [-7.546, -1.994, -15.509], [-6.236, -4.382, -15.592], [-6.19, -9.151, -15.523], [-7.543, -6.781, -15.55], [-3.552, -9.151, -15.523], [-4.877, -6.783, -15.488], [-4.878, -1.952, -15.522], [-8.87, -10.798, -13.582], [-11.587, -10.73, -13.529], [-3.55, -5.96, -13.466], [-6.178, -10.754, -13.493], [-0.885, -1.089, -13.485], [-2.225, -3.562, -13.495], [-4.903, -3.529, -13.484], [-8.887, -5.945, -13.484], [-6.196, -5.923, -13.407], [-7.583, -8.376, -13.366], [-10.166, -8.382, -13.325], [-6.214, -1.054, -13.297], [-7.578, -3.56, -13.236], [-3.537, -1.193, -13.192], [-4.875, -8.345, -12.999], [-6.48, -9.483, -11.393], [-3.293, -9.563, -11.384], [-4.861, 0.027, -11.428], [-8.837, -7.258, -11.417], [-3.543, -2.983, -11.4], [-4.736, -6.468, -11.299], [-7.708, -1.838, -11.376], [-1.975, -0.278, -11.145], [-9.284, -4.496, -11.085], [-6.176, -4.333, -11.028], [-10.19, -9.937, -8.734], [-6.073, -9.87, -8.701], [-1.761, -4.016, -8.746], [-5.93, -3.836, -8.694], [-2.034, -0.144, -8.636], [-6.113, -0.176, -8.477], [-10.062, -7.715, -8.347], [-6.048, -7.65, -8.315], [-3.865, -4.094, -7.446], [-7.883, -4.073, -7.277], [-4.146, -0.117, -7.041], [0.004, -0.109, -6.992], [-8.064, -7.93, -6.942], [-4.037, -7.902, -6.928], [-8.005, -5.918, -5.609], [-8.021, -2.108, -5.669], [-3.992, -5.869, -5.642], [-3.979, -2.126, -5.731], [-8.013, -10.063, -5.682], [-4.033, -10.04, -5.666], [-6.011, -10.018, -4.25], [-6.011, -6.011, -4.25], [-10.018, -10.018, -4.25], [-2.004, -6.011, -4.25], [-2.004, -2.004, -4.25], [-6.011, -2.004, -4.25], [-6.011, -8.014, -2.834], [-6.011, -4.007, -2.834], [-10.018, -8.014, -2.834], [-2.004, -4.007, -2.834], [-2.004, 0.0, -2.834], [-6.011, 0.0, -2.834], [0.0, 0.0, -1.417], [-4.007, -8.014, -1.417], [-4.007, 0.0, -1.417], [-8.014, -8.014, -1.417], [-8.014, -4.007, -1.417], [-4.007, -4.007, -1.417], [-4.007, -10.018, 0.0], [-4.007, -6.011, 0.0], [-8.014, -10.018, 0.0], [-8.014, -6.011, 0.0], [-8.014, -2.004, 0.0], [-4.007, -2.004, 0.0], [-6.011, -2.004, 1.417], [-10.018, -10.018, 1.417], [-2.004, -2.004, 1.417], [-6.011, -10.018, 1.417], [-6.011, -6.011, 1.417], [-2.004, -6.011, 1.417], [-6.011, 0.0, 2.834], [-10.018, -8.014, 2.834], [-2.004, 0.0, 2.834], [-6.011, -8.014, 2.834], [-6.011, -4.007, 2.834], [-2.004, -4.007, 2.834], [-4.007, -4.007, 4.25], [-4.007, 0.0, 4.25], [-8.014, -4.007, 4.25], [0.0, 0.0, 4.25], [-4.007, -8.014, 4.25], [-8.014, -8.014, 4.25], [-3.984, -2.011, 5.682], [-7.994, -10.01, 5.683], [-8.047, -2.006, 5.63], [-4.043, -10.015, 5.633], [-3.992, -5.997, 5.69], [-7.994, -6.022, 5.688], [-10.046, -10.012, 7.036], [-6.036, -2.007, 7.033], [-9.986, -6.075, 7.103], [-5.988, -10.153, 7.117], [-1.978, -1.855, 7.109], [-5.985, -5.944, 7.113], [-6.292, -0.003, 8.371], [-10.287, -8.025, 8.495], [-6.281, -3.985, 8.508], [-5.886, -8.079, 8.567], [-1.866, -3.926, 8.56], [-5.914, -12.021, 8.672], [-8.136, -8.104, 9.318], [-4.118, -3.993, 9.286], [-8.173, -12.026, 9.277], [-5.159, -8.192, 10.933], [-9.201, -3.872, 10.937], [-8.397, -10.113, 11.089], [-3.638, -10.324, 11.102], [-4.429, -1.865, 11.152], [-7.653, -1.706, 11.163], [-3.514, -5.66, 11.169], [-7.511, -6.379, 11.214], [-10.093, -9.64, 12.995], [-6.103, -2.52, 13.016], [-7.51, 0.046, 13.028], [-3.442, -7.182, 13.212], [-4.707, 0.041, 13.078], [-8.806, -2.43, 13.249], [-2.13, -4.855, 13.221], [-6.126, -7.25, 13.207], [-7.451, -4.818, 13.208], [-4.761, -9.627, 13.252], [-4.78, -4.817, 13.238], [-8.821, -7.264, 13.236], [-3.385, -2.416, 13.295], [-7.404, -9.649, 13.299], [-2.095, -0.04, 13.32], [-10.108, -11.24, 15.214], [-7.425, -1.615, 15.253], [-4.785, -1.613, 15.293], [-3.412, -8.838, 15.322], [-4.773, -6.419, 15.335], [-10.115, -6.415, 15.392], [-3.442, -4.035, 15.343], [-7.447, -6.417, 15.315], [-8.787, -8.84, 15.342], [-8.776, -4.024, 15.372], [-4.743, -11.24, 15.344], [-6.112, -4.002, 15.433], [-7.455, -11.226, 15.352], [-6.098, -8.8, 15.451], [-2.096, -1.606, 15.436], [-6.104, -2.426, 17.639], [-8.752, -2.424, 17.661], [-7.446, -4.866, 17.67], [-3.442, -2.427, 17.68], [-2.099, -4.814, 17.669], [-8.769, -7.259, 17.675], [-4.761, -4.847, 17.654], [-3.435, -7.246, 17.655], [-10.111, -9.656, 17.674], [-6.11, -7.231, 17.692], [-4.76, -9.648, 17.663], [-7.433, -0.038, 17.669], [-7.44, -9.652, 17.678], [-2.097, -0.007, 17.66], [-4.78, -0.026, 17.633], [-6.092, -4.01, 19.774], [-8.775, -4.02, 19.863], [-7.441, -6.39, 19.906], [-3.42, -4.024, 19.909], [-10.108, -6.408, 19.805], [-8.765, -8.816, 19.891], [-4.772, -6.421, 19.879], [-3.42, -8.826, 19.857], [-10.098, -11.216, 19.854], [-6.099, -8.841, 19.855], [-4.762, -11.231, 19.852], [-7.433, -1.605, 19.895], [-7.444, -11.233, 19.831], [-2.088, -1.585, 19.823], [-4.772, -1.588, 19.859]]}}, {"contact_face": "(10-10)", "contact_strains_percent": [2.7, -4.7], "area_angstrom2": 48.2, "formula": "Re48Se29Zn22", "electron_barrier_eV": 2.02, "hole_barrier_eV": 0.27, "interface_energy_J_per_m2": 1.63, "k_mesh": [6, 4, 1], "largest_force_eV_per_angstrom": 0.037, "relaxation_settled": true, "thickest_mixed_layer_angstrom": 0.0, "contact_atoms": 48, "contact_atoms_over_3.6_angstrom_from_the_semiconductors": 32, "structure_from_the_learned_potential": {"lattice_angstrom": [[4.007, 4.007, 0.0], [-8.015, 4.007, 0.0], [-2.562, 2.44, 39.059]], "species": ["Re", "Re", "Re", "Re", "Re", "Re", "Re", "Re", "Re", "Re", "Re", "Re", "Re", "Re", "Re", "Re", "Se", "Se", "Se", "Se", "Zn", "Zn", "Se", "Se", "Se", "Zn", "Zn", "Zn", "Se", "Se", "Se", "Zn", "Zn", "Zn", "Se", "Se", "Se", "Zn", "Zn", "Zn", "Se", "Se", "Se", "Zn", "Zn", "Zn", "Se", "Se", "Se", "Zn", "Zn", "Zn", "Se", "Se", "Se", "Zn", "Zn", "Zn", "Se", "Se", "Se", "Zn", "Zn", "Se", "Se", "Se", "Se", "Re", "Re", "Re", "Re", "Re", "Re", "Re", "Re", "Re", "Re", "Re", "Re", "Re", "Re", "Re", "Re", "Re", "Re", "Re", "Re", "Re", "Re", "Re", "Re", "Re", "Re", "Re", "Re", "Re", "Re", "Re", "Re"], "cartesian_positions_angstrom": [[-2.472, 6.546, -16.302], [-1.469, 1.558, -16.3], [-4.467, 4.554, -16.299], [0.525, 3.552, -16.297], [1.033, 1.047, -15.532], [3.042, 3.05, -15.534], [-3.973, 2.048, -15.491], [-1.97, 4.052, -15.485], [-5.501, 3.564, -13.96], [1.559, 4.538, -13.96], [-3.477, 5.551, -13.905], [-0.461, 2.556, -13.904], [2.04, 2.044, -13.153], [0.032, 0.044, -13.125], [-0.945, 5.07, -13.087], [-2.993, 3.032, -13.092], [-5.019, 3.088, -11.58], [1.083, 5.022, -11.578], [-4.196, 6.267, -11.426], [0.256, 1.84, -11.428], [-1.975, 4.085, -10.83], [-6.032, 6.003, -9.127], [-1.999, 3.961, -8.507], [2.057, 4.195, -8.491], [-6.068, 3.802, -8.484], [0.029, 4.05, -7.155], [-4.033, 3.979, -7.16], [-8.018, 4.007, -7.016], [-4.008, 5.968, -5.651], [-0.001, 2.047, -5.652], [-0.0, 6.016, -5.658], [-2.004, 2.004, -4.25], [-2.004, 6.011, -4.25], [2.004, 2.004, -4.25], [-2.004, 4.007, -2.834], [-6.011, 4.007, -2.834], [2.004, 4.007, -2.834], [0.0, 0.0, -1.417], [0.0, 4.007, -1.417], [-4.007, 4.007, -1.417], [0.0, 2.004, 0.0], [0.0, 6.011, 0.0], [-4.007, 6.011, 0.0], [-2.004, 6.011, 1.417], [2.004, 2.004, 1.417], [-2.004, 2.004, 1.417], [-6.011, 4.007, 2.834], [2.004, 4.007, 2.834], [-2.004, 4.007, 2.834], [0.0, 4.007, 4.25], [-4.007, 4.007, 4.25], [-8.014, 4.007, 4.25], [0.039, 6.01, 5.652], [-4.052, 6.011, 5.653], [-0.004, 2.003, 5.661], [-2.005, 6.01, 7.017], [-6.05, 5.979, 7.154], [-1.974, 2.032, 7.159], [-1.808, 4.064, 8.49], [-6.208, 3.95, 8.491], [2.015, 4.003, 8.504], [-4.008, 4.021, 9.14], [1.986, 4.003, 10.826], [-3.817, 5.776, 11.424], [-4.24, 2.208, 11.43], [-1.062, 3.03, 11.58], [-7.0, 4.952, 11.582], [0.964, 2.972, 13.086], [-1.007, 1.008, 13.089], [-2.024, 5.996, 13.127], [-4.026, 3.995, 13.15], [0.485, 5.499, 13.906], [-4.537, 6.496, 13.905], [-1.542, 3.519, 13.959], [-6.516, 4.468, 13.961], [1.979, 3.992, 15.488], [-0.024, 1.987, 15.486], [-5.03, 2.988, 15.532], [-3.031, 4.997, 15.532], [-5.533, 5.504, 16.3], [-2.526, 2.481, 16.299], [-0.515, 4.493, 16.3], [-3.539, 7.498, 16.302], [-4.032, 3.992, 17.933], [0.976, 2.988, 17.92], [-2.029, 5.995, 17.934], [-1.027, 0.986, 17.921], [-1.528, 3.49, 18.718], [-4.533, 6.494, 18.717], [0.478, 5.491, 18.714], [-6.536, 4.49, 18.723], [-3.031, 4.993, 20.344], [1.979, 3.988, 20.34], [-5.032, 2.987, 20.34], [-0.025, 1.986, 20.336], [-0.524, 4.489, 21.127], [-3.53, 7.494, 21.138], [-2.529, 2.485, 21.126], [-5.536, 5.491, 21.138]]}, "structure_relaxed_in_r2scan": {"lattice_angstrom": [[4.007, 4.007, 0.0], [-8.015, 4.007, 0.0], [-2.566, 2.443, 39.115]], "species": ["Re", "Re", "Re", "Re", "Re", "Re", "Re", "Re", "Re", "Re", "Re", "Re", "Re", "Re", "Re", "Re", "Se", "Se", "Se", "Se", "Zn", "Zn", "Se", "Se", "Se", "Zn", "Zn", "Zn", "Se", "Se", "Se", "Zn", "Zn", "Zn", "Se", "Se", "Se", "Zn", "Zn", "Zn", "Se", "Se", "Se", "Zn", "Zn", "Zn", "Se", "Se", "Se", "Zn", "Zn", "Zn", "Se", "Se", "Se", "Zn", "Zn", "Zn", "Se", "Se", "Se", "Zn", "Zn", "Se", "Se", "Se", "Se", "Re", "Re", "Re", "Re", "Re", "Re", "Re", "Re", "Re", "Re", "Re", "Re", "Re", "Re", "Re", "Re", "Re", "Re", "Re", "Re", "Re", "Re", "Re", "Re", "Re", "Re", "Re", "Re", "Re", "Re", "Re", "Re"], "cartesian_positions_angstrom": [[-2.472, 6.544, -16.336], [-1.465, 1.564, -16.332], [-4.464, 4.556, -16.329], [0.524, 3.551, -16.326], [1.034, 1.046, -15.583], [3.043, 3.049, -15.584], [-3.971, 2.051, -15.516], [-1.969, 4.056, -15.512], [-5.502, 3.575, -14.007], [1.565, 4.529, -14.005], [-3.486, 5.564, -13.944], [-0.456, 2.55, -13.947], [2.036, 2.046, -13.172], [0.034, 0.048, -13.155], [-0.966, 5.057, -13.097], [-2.974, 3.046, -13.101], [-5.036, 3.119, -11.609], [1.097, 4.994, -11.609], [-4.204, 6.276, -11.462], [0.263, 1.834, -11.46], [-1.986, 4.067, -10.842], [-6.028, 6.013, -8.961], [-2.001, 3.993, -8.518], [2.059, 4.23, -8.481], [-6.068, 3.788, -8.482], [0.023, 4.053, -7.132], [-4.032, 3.976, -7.137], [-8.015, 4.009, -6.988], [-4.01, 5.97, -5.657], [0.003, 2.05, -5.658], [-0.0, 6.017, -5.661], [-2.004, 2.004, -4.25], [-2.004, 6.011, -4.25], [2.004, 2.004, -4.25], [-2.004, 4.007, -2.834], [-6.011, 4.007, -2.834], [2.004, 4.007, -2.834], [0.0, 0.0, -1.417], [0.0, 4.007, -1.417], [-4.007, 4.007, -1.417], [0.0, 2.004, 0.0], [0.0, 6.011, 0.0], [-4.007, 6.011, 0.0], [-2.004, 6.011, 1.417], [2.004, 2.004, 1.417], [-2.004, 2.004, 1.417], [-6.011, 4.007, 2.834], [2.004, 4.007, 2.834], [-2.004, 4.007, 2.834], [0.0, 4.007, 4.25], [-4.007, 4.007, 4.25], [-8.014, 4.007, 4.25], [0.044, 6.013, 5.657], [-4.052, 6.008, 5.657], [-0.003, 2.003, 5.66], [-2.004, 6.01, 6.985], [-6.052, 5.986, 7.131], [-1.967, 2.025, 7.134], [-1.781, 4.062, 8.479], [-6.233, 3.95, 8.479], [2.009, 4.003, 8.515], [-4.007, 4.016, 8.944], [1.986, 3.99, 10.836], [-3.805, 5.769, 11.452], [-4.254, 2.207, 11.457], [-1.092, 3.045, 11.602], [-6.97, 4.933, 11.604], [0.972, 2.992, 13.091], [-1.021, 0.986, 13.094], [-2.028, 5.997, 13.154], [-4.034, 3.99, 13.157], [0.466, 5.499, 13.939], [-4.523, 6.488, 13.936], [-1.557, 3.515, 13.997], [-6.51, 4.47, 14.0], [1.978, 3.99, 15.506], [-0.027, 1.986, 15.508], [-5.034, 2.989, 15.576], [-3.033, 4.997, 15.576], [-5.533, 5.51, 16.328], [-2.533, 2.473, 16.325], [-0.516, 4.493, 16.318], [-3.541, 7.496, 16.321], [-4.036, 3.994, 17.973], [0.97, 2.983, 17.936], [-2.03, 5.998, 17.979], [-1.02, 0.988, 17.937], [-1.533, 3.486, 18.728], [-4.532, 6.502, 18.743], [0.471, 5.491, 18.731], [-6.536, 4.494, 18.743], [-3.029, 4.996, 20.375], [1.976, 3.986, 20.364], [-5.03, 2.996, 20.378], [-0.029, 1.986, 20.364], [-0.527, 4.49, 21.128], [-3.527, 7.504, 21.171], [-2.529, 2.487, 21.132], [-5.544, 5.493, 21.17]]}}], "notes_on_the_results": {"notes": ["in cells 1, 2 and 3 the two interfaces together are rich in the semiconductor's anions, as the search could choose among a face's endings and add atoms; a real contact with fewer to draw on could have another barrier", "the chemical potentials given are in the middle of the range that the two crystals allow; the search could add or remove atoms at those, as if from a reservoir, and the interface energy includes what that gained; had the two crystals been their only source, with pure elements left over, the same cells would give about 2.5 J/m², or less if those elements reacted in turn", "the calculated gap is 0.2 to 0.4 eV narrower than the measured one"]}, "run_times": ["structure search with the learned potential PET-MAD, 6 runs (99 to 211 atoms): 568 to 1,092 s each on 16 vCPUs (AMD EPYC, Intel Xeon).", "r²SCAN relaxation in our DFT code, 2 runs (99 to 155 atoms): 304 to 818 s each on 16 vCPUs (AMD EPYC, Intel Xeon).", "r²SCAN single point in our DFT code (155 atoms): 468 s on 60 vCPUs (Intel Xeon).", "r²SCAN relaxation in our DFT code (191 atoms): 642 s on 60 vCPUs (AMD EPYC).", "r²SCAN single point in our DFT code (191 atoms): 263 s on 60 vCPUs (Intel Xeon).", "r²SCAN single point in our DFT code (99 atoms): 415 s on 16 vCPUs (Intel Xeon)."]}